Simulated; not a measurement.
{"material": "amorphous Zr₀.₈Ba₀.₂O₁.₁N₀.₄₇ on GaN", "family": "amorphous insulators on GaN and silicon carbide", "design": {"channel": "GaN", "host": "Zr", "guest": "Ba", "share": 0.2, "nitrogen": 0.3}, "what": "one cell of amorphous Zr₀.₈Ba₀.₂O₁.₁N₀.₄₇", "formula": "Ba8Zr31N18O43", "method": "Quenched from the melt with the learned potential PET-MAD, which also gave the vibrations, and relaxed with its cell in r²SCAN (our DFT code). The gap with vibrations is from one snapshot, so its difference from the gap at rest is noisy. A gap is at Γ. It passes over one filled level for every 20 anions, and up to as many empty ones that are spread over fewer than ten atoms. The optical permittivity is from r²SCAN in VASP.", "check_against_measurements": {"summary": "Barriers for holes were compared with 18 photoemission values from three groups, mostly of simple oxides on GaN. A change of insulator within one group's values was 0.63 eV off, against 1.03 eV for predicting no change, but among the metal oxides alone it was hardly better than predicting no change. Barriers for electrons failed the same check (1.6 eV off, no better than no change), and oxynitrides, the interface's own dipole and the other properties are unchecked.", "properties": {"barrier for holes": {"bar": "missed, with an error in a change of 0.63 eV, where 0.5 was allowed and predicting no change gives 1.03", "least_change_taken_as_resolved": "0.65 eV"}}, "failed": {"barrier for electrons": "an error in a change of 1.63 eV, against a bar of 0.50 and 1.60 for predicting no change"}}, "known_limit": "Against 12 measured cases on GaN and SiC, ten of this method's conduction edges were within about 0.8 eV, as often high as low. MgO's was about 3 eV too low, and that of an oxide of Al and Ti 1.5 eV too high. So a change in the barrier for electrons between insulators was no better than predicting none.", "caveats": ["By our own rule, a cell is partly crystallised if its cations' strongest Bragg peak is over half a perfect crystal's. Glassy ones have 0.15 to 0.4 of it, and some lie between.", "The hybrid's gaps of these glasses can miss those of real films by about 2 eV either way. Silica's is 9.9 eV against a measured 8.9 (Afanas'ev and Stesmans, 2000), and MgO's barriers on GaN are 2.3 eV for holes and 0.1 for electrons, against a measured 1.2 and 2.8 (Supardan and colleagues, 2019)."], "quench_ps": 14.1, "partly_crystallised": false, "density_g_cm3": 5.194, "optical_permittivity_zz": 4.894, "gap_ev": {"r2scan": 2.896, "hse06": 3.655, "dielectric_dependent_pbe0": 4.05, "dielectric_dependent_pbe0_with_vibrations": 3.864}, "cations": {"Ba": {"anions_around": 6.25, "median_bond_angstrom": 2.771}, "Zr": {"anions_around": 5.677, "median_bond_angstrom": 2.135}}, "largest_force_left_ev_angstrom": 0.047, "structure_from_learned_potential": {"lattice_angstrom": [[11.605, 0.0, 0.0], [0.0, 11.605, 0.0], [0.0, 0.0, 11.605]], "sites_fractional": [["O", 0.7764, 0.8724, 0.1109], ["Zr", 0.1331, 0.9593, 0.3514], ["Zr", 0.5848, 0.2138, 0.8219], ["Zr", 0.4762, 0.1963, 0.0954], ["O", 0.8016, 0.5118, 0.6781], ["O", 0.5326, 0.8916, 0.109], ["O", 0.676, 0.7654, 0.6066], ["Zr", 0.3773, 0.2625, 0.5922], ["Ba", 0.3247, 0.7088, 0.8404], ["Zr", 0.3682, 0.9246, 0.1787], ["O", 0.0299, 0.0847, 0.4309], ["N", 0.3224, 0.0909, 0.5632], ["Zr", 0.5441, 0.9501, 0.9353], ["Zr", 0.316, 0.4891, 0.1096], ["O", 0.2395, 0.8278, 0.2667], ["O", 0.4501, 0.5127, 0.0072], ["O", 0.9756, 0.2474, 0.8212], ["O", 0.8263, 0.3369, 0.9827], ["Zr", 0.3038, 0.3709, 0.3452], ["N", 0.6135, 0.1131, 0.9895], ["Zr", 0.0061, 0.2664, 0.997], ["Ba", 0.6203, 0.5986, 0.2871], ["O", 0.6543, 0.3968, 0.8385], ["O", 0.7841, 0.9909, 0.7052], ["N", 0.7875, 0.1005, 0.2229], ["Zr", 0.4118, 0.0694, 0.4018], ["O", 0.5351, 0.2728, 0.6611], ["Zr", 0.7661, 0.8242, 0.7399], ["O", 0.0736, 0.6454, 0.2702], ["Zr", 0.7715, 0.7342, 0.9891], ["N", 0.6191, 0.3251, 0.1223], ["O", 0.2028, 0.4247, 0.9592], ["Zr", 0.5653, 0.8275, 0.4792], ["O", 0.2942, 0.3936, 0.5204], ["O", 0.2745, 0.2696, 0.7354], ["N", 0.164, 0.8936, 0.7905], ["N", 0.9556, 0.7975, 0.6726], ["Zr", 0.2262, 0.9843, 0.9384], ["O", 0.4141, 0.821, 0.6151], ["O", 0.6937, 0.5921, 0.0567], ["N", 0.0815, 0.9155, 0.0153], ["Zr", 0.3285, 0.379, 0.8523], ["Zr", 0.9523, 0.6119, 0.7119], ["O", 0.0051, 0.0655, 0.684], ["O", 0.2035, 0.6205, 0.0652], ["N", 0.3262, 0.3035, 0.1614], ["Ba", 0.9084, 0.7548, 0.407], ["O", 0.5367, 0.0064, 0.5301], ["O", 0.0092, 0.436, 0.0976], ["Ba", 0.7273, 0.1258, 0.5673], ["O", 0.864, 0.3103, 0.6192], ["N", 0.3616, 0.5152, 0.2755], ["Zr", 0.0781, 0.9164, 0.6411], ["N", 0.3544, 0.0656, 0.0597], ["O", 0.3889, 0.9292, 0.8496], ["N", 0.6907, 0.8486, 0.354], ["O", 0.5457, 0.0542, 0.7683], ["N", 0.0391, 0.2006, 0.1733], ["N", 0.0111, 0.9071, 0.241], ["Zr", 0.1235, 0.7766, 0.1366], ["N", 0.8478, 0.692, 0.8387], ["N", 0.9783, 0.7035, 0.0339], ["O", 0.3825, 0.5045, 0.7611], ["O", 0.5291, 0.1026, 0.2456], ["O", 0.1331, 0.8513, 0.4871], ["Zr", 0.9254, 0.9685, 0.0909], ["Zr", 0.2154, 0.1665, 0.1454], ["Zr", 0.0573, 0.5564, 0.9728], ["Zr", 0.0156, 0.8073, 0.8771], ["N", 0.2706, 0.0608, 0.2862], ["Ba", 0.5758, 0.5518, 0.6437], ["Zr", 0.7516, 0.1962, 0.0652], ["O", 0.879, 0.9182, 0.8996], ["Ba", 0.0799, 0.255, 0.6026], ["O", 0.4612, 0.2876, 0.9284], ["Zr", 0.8909, 0.0819, 0.8162], ["O", 0.7548, 0.1978, 0.7901], ["N", 0.6488, 0.8216, 0.8847], ["Ba", 0.2818, 0.6777, 0.4356], ["Zr", 0.6154, 0.4488, 0.0004], ["O", 0.4509, 0.9043, 0.3421], ["Zr", 0.0096, 0.4909, 0.2646], ["N", 0.8997, 0.1207, 0.9958], ["O", 0.9797, 0.555, 0.5453], ["O", 0.1565, 0.1553, 0.972], ["O", 0.4325, 0.2484, 0.4139], ["O", 0.9688, 0.4728, 0.8371], ["O", 0.1308, 0.3935, 0.339], ["Zr", 0.9374, 0.1644, 0.3067], ["O", 0.1, 0.6501, 0.8216], ["O", 0.8604, 0.5372, 0.3381], ["O", 0.2852, 0.8398, 0.0461], ["Zr", 0.4151, 0.9776, 0.67], ["Zr", 0.842, 0.4472, 0.505], ["Ba", 0.6413, 0.2884, 0.3365], ["O", 0.5057, 0.6719, 0.4486], ["Zr", 0.8332, 0.3672, 0.79], ["O", 0.6757, 0.4599, 0.469], ["O", 0.8746, 0.3046, 0.3854], ["Zr", 0.6606, 0.955, 0.225]]}, "structure_after_r2scan": {"lattice_angstrom": [[11.55, 0.144, -0.018], [0.144, 11.55, 0.253], [-0.018, 0.253, 11.67]], "sites_fractional": [["O", 0.7786, 0.8688, 0.1193], ["Zr", 0.1385, 0.9478, 0.3514], ["Zr", 0.5805, 0.2202, 0.8222], ["Zr", 0.4761, 0.1973, 0.0933], ["O", 0.8019, 0.5152, 0.6759], ["O", 0.5357, 0.8887, 0.1157], ["O", 0.6727, 0.7643, 0.6157], ["Zr", 0.3772, 0.2666, 0.5865], ["Ba", 0.3306, 0.7098, 0.8409], ["Zr", 0.3711, 0.9221, 0.1826], ["O", 0.0307, 0.0682, 0.4333], ["N", 0.3207, 0.0953, 0.5597], ["Zr", 0.5407, 0.9515, 0.9393], ["Zr", 0.3274, 0.4884, 0.099], ["O", 0.2464, 0.8197, 0.2704], ["O", 0.465, 0.524, 0.0043], ["O", 0.9735, 0.245, 0.8219], ["O", 0.8214, 0.3396, 0.9827], ["Zr", 0.3033, 0.3692, 0.337], ["N", 0.6119, 0.1129, 0.9904], ["Zr", 0.0026, 0.2641, 0.9971], ["Ba", 0.6178, 0.6131, 0.286], ["O", 0.6511, 0.4015, 0.8371], ["O", 0.7738, 0.9953, 0.7123], ["N", 0.7891, 0.0959, 0.225], ["Zr", 0.4123, 0.071, 0.4012], ["O", 0.5322, 0.2829, 0.6592], ["Zr", 0.7597, 0.8266, 0.7456], ["O", 0.0823, 0.6414, 0.2715], ["Zr", 0.7812, 0.7336, 0.9959], ["N", 0.6158, 0.322, 0.1158], ["O", 0.2056, 0.4282, 0.9572], ["Zr", 0.5632, 0.8255, 0.4854], ["O", 0.2995, 0.4041, 0.5094], ["O", 0.2665, 0.2742, 0.7226], ["N", 0.1578, 0.9066, 0.7874], ["N", 0.9525, 0.8054, 0.6775], ["Zr", 0.2257, 0.9852, 0.9384], ["O", 0.4155, 0.8219, 0.6258], ["O", 0.7061, 0.5917, 0.0665], ["N", 0.0844, 0.9109, 0.0132], ["Zr", 0.3176, 0.3778, 0.8404], ["Zr", 0.9519, 0.6147, 0.7127], ["O", 0.9877, 0.0703, 0.6739], ["O", 0.2064, 0.6191, 0.0599], ["N", 0.3249, 0.3027, 0.1595], ["Ba", 0.9134, 0.7525, 0.4057], ["O", 0.5375, 0.006, 0.5319], ["O", 0.0087, 0.4341, 0.0941], ["Ba", 0.7269, 0.1355, 0.5691], ["O", 0.8644, 0.3126, 0.6214], ["N", 0.3636, 0.5133, 0.2663], ["Zr", 0.072, 0.9234, 0.6339], ["N", 0.3542, 0.0659, 0.0607], ["O", 0.3862, 0.9309, 0.851], ["N", 0.6919, 0.8385, 0.36], ["O", 0.5378, 0.0633, 0.772], ["N", 0.037, 0.1989, 0.1738], ["N", 0.0175, 0.9021, 0.2405], ["Zr", 0.1328, 0.7714, 0.1366], ["N", 0.848, 0.689, 0.8419], ["N", 0.9807, 0.704, 0.0368], ["O", 0.3734, 0.5087, 0.755], ["O", 0.5305, 0.1044, 0.2462], ["O", 0.1354, 0.8412, 0.4922], ["Zr", 0.9277, 0.9616, 0.0911], ["Zr", 0.2153, 0.1657, 0.1453], ["Zr", 0.0584, 0.5555, 0.9705], ["Zr", 0.0177, 0.8103, 0.872], ["N", 0.2709, 0.0571, 0.2871], ["Ba", 0.5734, 0.5464, 0.6443], ["Zr", 0.7491, 0.1926, 0.0659], ["O", 0.8767, 0.9154, 0.9039], ["Ba", 0.0784, 0.2516, 0.5935], ["O", 0.4486, 0.286, 0.9222], ["Zr", 0.887, 0.0825, 0.8165], ["O", 0.7519, 0.2023, 0.7906], ["N", 0.6483, 0.8237, 0.8917], ["Ba", 0.2764, 0.6569, 0.4423], ["Zr", 0.6312, 0.4548, 0.0001], ["O", 0.4573, 0.9068, 0.3448], ["Zr", 0.0129, 0.4911, 0.2578], ["N", 0.8973, 0.1181, 0.9964], ["O", 0.978, 0.5614, 0.5476], ["O", 0.1546, 0.1572, 0.9729], ["O", 0.4357, 0.2495, 0.4112], ["O", 0.9716, 0.4704, 0.8368], ["O", 0.1268, 0.3852, 0.3403], ["Zr", 0.937, 0.1575, 0.3089], ["O", 0.1008, 0.6525, 0.8198], ["O", 0.866, 0.5333, 0.3358], ["O", 0.2919, 0.839, 0.0502], ["Zr", 0.4155, 0.9804, 0.6713], ["Zr", 0.843, 0.4494, 0.5046], ["Ba", 0.6412, 0.2965, 0.3306], ["O", 0.5015, 0.6728, 0.4544], ["Zr", 0.8331, 0.3697, 0.7886], ["O", 0.6775, 0.4628, 0.467], ["O", 0.8691, 0.2921, 0.3927], ["Zr", 0.6612, 0.9514, 0.2306]]}, "run_times": ["r²SCAN and HSE06 on the channel's crystal in our DFT code (4 atoms): 11 s on 16 vCPUs (Intel Xeon).", "melt, quench and vibrations of the glass with PET-MAD, 6 runs (100 atoms): 878 to 2,036 s each on 4 vCPUs (AMD EPYC, Intel Xeon).", "r²SCAN relaxation of the glass in our DFT code, 6 runs (100 atoms): 251 to 513 s each on 16 vCPUs (AMD EPYC, Intel Xeon).", "levels of the glass in our DFT code, once with HSE06 and twice with dielectric-dependent PBE0, 6 runs (100 atoms): 338 to 525 s each on 16 vCPUs (AMD EPYC, Intel Xeon).", "melt and quench of the insulator on the channel with PET-MAD, 10 runs (281 atoms): 863 to 5,090 s each on 16 vCPUs (AMD EPYC, Intel Xeon).", "r²SCAN relaxation of the stack in our DFT code, 10 runs (371 atoms): 368 to 1,240 s each on 16 vCPUs (AMD EPYC, Intel Xeon)."]}